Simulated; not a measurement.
{"formula": "C12H8N2O4Pd", "space_group": "P2_1/c", "property": "Bader charges", "method": {"name": "r²SCAN+rVV10, with Bader's analysis of the density", "program": "our DFT code", "known_error": "In our tests on over 100 crystals, our DFT code's and VASP's mean charges of an element differed by 0.01 e in the median, and by about 0.3 e at most, in perchlorates, where our DFT code's match a calculation with all the electrons."}, "notes": ["Sites are numbered by element in the order of the structure's list, and are given only where an element's atoms differ by 0.05 e or more.", "A Bader charge is not an oxidation state: in a salt it's usually smaller, and in an alloy it also counts how the atoms share the space.", "Our own script averages the atoms' charges, and gives any maximum of the density on a bond between two like atoms of a non-metal or metalloid to those atoms.", "The remaining notes are on the crystal's structure and ground state.", "In a crystal of molecules, the gap in r²SCAN+rVV10 was typically 35 to 45% narrower than by G₀W₀ in our tests."], "values": {"mean_charges_e": {"N": -1.29, "H": 0.12, "Pd": 0.89, "C": 0.45, "O": -1.18}, "charges_of_unlike_sites_e": {"C1": 1.73, "C2": 0.48, "C3": 0.0, "C4": 0.53, "C5": -0.02, "C6": 0.0, "O1": -1.23, "O2": -1.14}, "mean_basin_volumes_Å3": {"N": 11.2, "H": 5.6, "Pd": 18.0, "C": 9.0, "O": 16.5}}, "structure": {"cell": {"a": 3.576, "b": 12.708, "c": 11.463, "beta": 90.31}, "sites": [["N", "4e", 0.1923, 0.0399, 0.1574], ["H", "4e", 0.2742, 0.2302, 0.7972], ["H", "4e", 0.3256, 0.6083, 0.7166], ["H", "4e", 0.4067, 0.0437, 0.5966], ["H", "4e", 0.4259, 0.6514, 0.0541], ["Pd", "2a", 0, 0, 0], ["C", "4e", 0.0093, 0.2088, 0.0818], ["C", "4e", 0.1761, 0.1442, 0.1783], ["C", "4e", 0.3024, 0.1861, 0.2824], ["C", "4e", 0.3309, 0.5254, 0.7379], ["C", "4e", 0.4597, 0.1195, 0.3656], ["C", "4e", 0.4725, 0.0122, 0.3428], ["O", "4e", 0.0262, 0.6957, 0.9081], ["O", "4e", 0.096, 0.6557, 0.5099]], "relaxed_in": "r²SCAN+rVV10", "starting_structure": "a measured one from the Crystallography Open Database"}, "ground_state": {"method": "r²SCAN+rVV10", "program": "our DFT code", "energy_above_hull_meV_per_atom": 230, "magnetic_order": "none"}, "run_times": {"this_property": ["Our DFT code, r²SCAN+rVV10 single point with Bader charges (54 atoms, 90 k-points): 22 s on 16 vCPUs (AMD EPYC)."]}}